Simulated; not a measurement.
{"formula": "CaIrO3", "space_group": "Cmcm", "property": "effective masses", "method": {"name": "HSE06 without spin–orbit coupling or phonons, as the bare bands' conductivity masses, averaged over each edge's carriers at 300 K", "program": "dft"}, "notes": ["The masses are averaged over any magnetic domains, with the moments held in their order, which a real crystal may have lost at 300 K.", "Holes at 300 K, from the DFT code's levels in HSE06, without spin–orbit coupling, which isn't set up here for magnets. The sums are on a k-mesh of 1,056 points, which is filled where there are carriers. HSE06's levels were found at 302 distinct points, and give a gap of 0.72 eV.", "Spin–orbit coupling on its heavy atoms can change the masses markedly.", "The remaining notes are on the crystal's structure and ground state.", "Without a U, r²SCAN can turn an insulating oxide or halide with moments into a metal.", "The magnetic orders were compared without spin–orbit coupling, which is strong on Ir, and can change which is lowest.", "r²SCAN can give a metal moments that are too large, or that the real one lacks, and can choose the wrong order."], "caution": "Some of these results are doubtful; see the notes after them.", "structure": {"cell": {"a": 3.17, "b": 9.777, "c": 7.288}, "sites": [["Ca", "4c", 0, 0.2483, 0.25], ["Ir", "4a", 0, 0, 0], ["O", "4c", 0, 0.9217, 0.25], ["O", "8f", 0, 0.3745, 0.5506]], "relaxed_in": "r²SCAN", "starting_structure": "a measured one from the Crystallography Open Database"}, "values": {"electron_mass_mₑ": 4.0, "electron_mass_in_the_lightest_direction_mₑ": 2.0, "electron_mass_in_the_heaviest_direction_mₑ": "over 50", "electron_density_of_states_mass_mₑ": 7.6, "effective_density_of_conduction_states_at_300_K_per_cm3": 5.3e+20, "hole_mass_mₑ": 3.5, "hole_mass_in_the_lightest_direction_mₑ": 1.4, "hole_mass_in_the_heaviest_direction_mₑ": 43, "hole_density_of_states_mass_mₑ": 5.1, "effective_density_of_valence_states_at_300_K_per_cm3": 2.9e+20}, "ground_state": {"method": "r²SCAN", "program": "dft", "energy_above_hull_meV_per_atom": 0, "magnetic_order": "antiferromagnetic", "kind_of_order_is_decided_in_this_method": false}, "notes_on_the_results": {"notes": ["Electrons at 300 K, from the DFT code's levels in HSE06, without spin–orbit coupling, which isn't set up here for magnets. The sums are on a k-mesh of 2,400 points, which is filled where there are carriers. HSE06's levels were found at 1,164 distinct points, and give a gap of 0.72 eV.", "Over all their valleys, the conductivity mass is 1.96 mₑ along c, 4.34 along a and 120 along b, with a harmonic mean of 4.01. The density-of-states mass is 7.60 mₑ, and so the complexity factor is 2.6, which is that mass over the conductivity mass's harmonic mean in all three directions, both unrounded, to the power 3/2. Among the calculated states within 0.1 eV of the edge, the next band of its spin lies at least 0.73 eV higher at the same wavevector.", "A mass over 50 mₑ is only rough.", "The magnetic cell is twice as large as the crystal's primitive cell. That folds the bands, so the next band can be the same one, brought from another wavevector.", "Over all their valleys, the conductivity mass is 1.38 mₑ along a, 8.28 along c and 43.1 along b, with a harmonic mean of 3.46. The density-of-states mass is 5.06 mₑ, and so the complexity factor is 1.8, which is that mass over the conductivity mass's harmonic mean in all three directions, both unrounded, to the power 3/2. Among the calculated states within 0.1 eV of the edge, the next band of its spin lies at least 0.13 eV lower at the same wavevector.", "HSE06 can hold up moments and open a false gap in a compound of a 4d or 5d metal that is really a metal, as many ruthenates and molybdates are.", "Real carriers in bands so narrow often hop as small polarons, which are left out.", "The remaining notes are on the crystal's structure and ground state.", "Learned potentials relaxed some other structures of this formula and put them higher, and DFT didn't calculate them, so one may still be lower.", "The magnetic order is undecided, since the lowest states are too close to rank with confidence.", "Spin–orbit coupling takes the ground state's density of states at the Fermi level from 0.24 to 0.34 per eV per atom."], "on_the_method": {"known_error": "We have no test on magnets or on bands so narrow or on so narrow a gap, and in our tests on 15 crystals without moments and with gaps over 1 eV, HSE06's electron masses were typically 10% from the measured ones, while holes' are less sure."}}, "run_times": {"this_property": ["HSE06 single point with band energies (20 atoms, 96 k-points, bands at 6 k-points, spin-polarised): 10 min on 16 vCPUs (AMD EPYC).", "HSE06 single point with band energies, 192 runs (20 atoms, 96 k-points, spin-polarised): from 4.1 min (bands at 1 k-point) to 38 min (bands at 8 k-points) on 32 vCPUs, summing to 27 h.", "PBEsol+U single point, 6 runs (20 atoms, 15 k-points, spin-polarised): 8 to 62 s each on 4 vCPUs, summing to 2.4 min.", "PBEsol+U search for the lowest filling of the orbitals (20 atoms, 15 k-points, spin-polarised, light settings): 3.2 min on 4 vCPUs (Intel Xeon).", "Together these used 867 vCPU-hours."]}}